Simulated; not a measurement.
{"formula": "La2NiPdGe2", "space_group": "P-6m2", "property": "Bader charges", "method": {"name": "r²SCAN, with Bader's analysis of the density", "program": "our DFT code", "known_error": "In our tests on over 100 crystals, our DFT code's and VASP's mean charges of an element differed by 0.01 e in the median, and by about 0.3 e at most, in perchlorates, where our DFT code's match a calculation with all the electrons."}, "notes": ["Sites are numbered by element in the order of the structure's list, and are given only where an element's atoms differ by 0.05 e or more.", "A Bader charge is not an oxidation state: in a salt it's usually smaller, and in an alloy it also counts how the atoms share the space.", "Our own script averages the atoms' charges, and gives any maximum of the density on a bond between two like atoms of a non-metal or metalloid to those atoms.", "Electrons between the atoms, as in an electride, count as an atom's unless the density has a maximum there."], "values": {"mean_charges_e": {"La": 1.57, "Ni": -0.58, "Pd": -0.92, "Ge": -0.82}, "charges_of_unlike_sites_e": {"Ge1": -0.62, "Ge2": -1.01}, "mean_basin_volumes_Å3": {"La": 22.5, "Ni": 18.5, "Pd": 23.0, "Ge": 23.6}}, "structure": {"cell": {"a": 4.249, "c": 8.546}, "sites": [["La", "2g", 0, 0, 0.2431], ["Ni", "1c", "1/3", "2/3", 0], ["Pd", "1f", "2/3", "1/3", 0.5], ["Ge", "1d", "1/3", "2/3", 0.5], ["Ge", "1e", "2/3", "1/3", 0]], "relaxed_in": "r²SCAN", "starting_structure": "a calculated one from the Open Quantum Materials Database"}, "ground_state": {"method": "r²SCAN", "program": "our DFT code", "energy_above_hull_meV_per_atom": 34, "magnetic_order": "none"}, "run_times": {"this_property": ["Our DFT code, r²SCAN single point with Bader charges (6 atoms, 864 k-points): 29 s on 4 vCPUs (AMD EPYC)."]}}